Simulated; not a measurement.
{"material": "Hf0.5Zr0.5O2 with Y on 9.38% of the cation sites and V on 9.38% of the cation sites, stress-free", "series": ["Hf0.5Zr0.5O2 with 3 X on cation sites and 3 V on cation sites, in a cell of 32 formula units, stress-free: the element X changes", "Hf0.5Zr0.5O2 with n Y on cation sites and n V on cation sites, in a cell of 32 formula units, stress-free: the number n changes", "Fluorite oxides with 3 Y on cation sites and 3 V on cation sites, in a cell of 32 formula units, stress-free: the host changes"], "method": "Plane-wave PAW DFT in our DFT code, with static nuclei, in a neutral periodic cell of 32 formula units, Hf13Zr13Y3V3O64. Structures were searched with the learned potential PET-MAD, which also proposed the steps, and relaxed on r²SCAN+rVV10's forces at the k-point (¼, ¼, ¼). Values in r²SCAN, PBEsol and LDA are each relaxed again in that functional, on its own lattice, and HSE06's are single points on the r²SCAN+rVV10 structures. Energies, gaps and charges are taken on four k-points that include Γ, after a search for lower electronic states, which also tries spin in the main method, and in the others if the gap is narrow. A gap is between the last filled and the first empty level there, a defect's included. The smooth cutoff is centred at 570 eV, or 510 eV in HSE06. The cell's edges are free and its angles held. The polar phase's long axis is a, its polar and spacer layers alternate along b, and its polar axis is c. Space groups are those of the pure oxides. The starting state was tested for a plateau by relaxing its atoms further, towards 0.001 eV/Å, and then its cell if they moved, and any fall of over 0.5 meV per formula unit was kept. The reversed states and any minimum on a route weren't tested so. The cations are in one fixed quasi-random arrangement. Coordinations are Hoppe's effective ones, with their weighted bond lengths. The dopants' and vacancies' sites aren't searched again in the reversed state, so it can differ in energy. Uniform reversal is a climbing elastic band on which the rows of anions along c are held in step, as is the ions' net shift along a and b. The atoms are otherwise free. A barrier is its top over the starting state. That top wasn't tested for a second unstable direction, so a lower way may lie beside it. The polarisation is half the charge that a reversal moves along c, by Berry phases. Those phases, and the images' and the reversed state's energies, are at (¼, ¼, ¼). The steepest slope is the field along c at which the band's own path would run downhill throughout. Nothing is relaxed in a field, so it only estimates the intrinsic coercive field. Real films switch by nuclei and moving walls, at lower fields. The free path holds no atoms, and its barrier depends on the cell's size. It was searched with PET-MAD, on which its way between the saddles rests. The other methods have only the saddle that is highest in the main one.", "known_errors": ["The checks against measurements give mean differences, for r²SCAN+rVV10 unless another method is named. Our marks were set beforehand. A value's is in brackets, and changes between compositions or stresses have to be within 50% of their size, with 80% going the right way.", "The polarisation by the tetragonal route, against spontaneous ones inferred from Y-doped HfO2 films: 12% off on 3 values (mark 20%). This met our marks.", "That polarisation, against √3 times the remanent one of (111) HfO2 films with Ce, Y or Zr: 2.1 times as large on 5 values (mark 20%); the changes are 46% off; 2 of 2 go the right way. This missed our marks. A remanent value counts only the part of a film that is polar and switches.", "The steepest slope of a uniform reversal's energy against its polarisation, on the route where it's least, against the coercive fields along c of (111) HfO2 films with Ce, Y or Zr: 7.7 times as large on 5 values (mark 50%). This missed our marks. Films switch by nuclei and moving walls.", "Barriers have no measured values. Other dopants weren't checked, nor the effects of vacancies or strain.", "VASP's r²SCAN+rVV10 differs by 4% on 22 barriers (of 74 meV per formula unit on average).", "In undoped crystals, on 24 barriers (of 106 meV per formula unit on average), the differences from the RPA are 5% for r²SCAN+rVV10, 7% for r²SCAN, 5% for PBEsol, 9% for LDA and 12% for HSE06.", "The free path is searched twice, the second time harder, and the lower sound one is kept. ", "Our DFT code warns that the Berry phases' mesh is coarse, but 2×2×4 k-points changed 15 polarisations by 0.3% at most.", "Another quasi-random arrangement of the dopants changed 48 uniform barriers by 11% on average, and 37 meV per formula unit at most."], "doubts": ["Some of these results are doubtful; see the notes after them."], "starting_state": {"r²SCAN+rVV10": {"a_b_c_A": [5.324, 5.04, 5.087], "volume_per_cation_site_A3": 34.12, "by_element": {"Y": {"coordination": 6.6, "bond_A": 2.268, "bader_charge_e": 2.25}, "Hf": {"coordination": 6.2, "bond_A": 2.109, "bader_charge_e": 2.73}, "Zr": {"coordination": 6.3, "bond_A": 2.13, "bader_charge_e": 2.69}, "V": {"coordination": 4.5, "bond_A": 1.822, "bader_charge_e": 2.36}, "O": {"coordination": 3.0, "bond_A": 2.079, "bader_charge_e": -1.32}}, "mean_anion_shifts_from_fluorite_A": {"tetragonal_along_a": 0.392, "polar_along_c": 0.185, "antipolar_along_c": 0.237}}, "gap_eV": {"r²SCAN+rVV10": 2.34, "HSE06": 3.53}}, "uniform_reversal": {"by the tetragonal structure": {"motion": "The threefold oxygens go back through their fluorite sites, and the same layers end polar.", "barrier_meV_per_formula_unit": {"r²SCAN+rVV10": 30.2, "r²SCAN": 38.2, "PBEsol": 29.1, "LDA": 25.1, "HSE06": 37.6}, "HSE06_along_the_band": {"about": "The r²SCAN+rVV10 top is image 13, where the start is 0. HSE06 was run on each inner image whose r²SCAN+rVV10 energy over the start is positive and exceeds 80% of HSE06's at that top, and its highest counts as its top. Its own path wasn't relaxed.", "energy_by_image_meV_per_formula_unit": {"5": 35.6, "6": 37.4, "7": 37.6, "13": 34.5, "14": 34.0, "15": 30.2}}, "polarisation_uC_per_cm2": {"r²SCAN+rVV10": 36.8, "r²SCAN": 33.7, "PBEsol": 37.8, "LDA": 45.1}, "steepest_slope_as_a_field_there_and_back_MV_per_cm": {"r²SCAN+rVV10": [17.5, 11.6], "r²SCAN": [18.0, 12.7], "PBEsol": [13.2, 10.6], "LDA": [12.5, 10.5]}, "reversed_state's_energy_meV_per_formula_unit": {"r²SCAN+rVV10": 9.4, "r²SCAN": 9.6, "PBEsol": 8.8, "LDA": 10.1}, "r²SCAN+rVV10": {"band": "It began as a straight one by the undistorted tetragonal structure, since a band by way of the relaxed tetragonal minimum was higher.", "anions'_mean_travel_against_the_cations_A": 0.4, "effective_charge_of_an_anion_over_that_travel_e": -1.96, "images": {"charge_switched_uC_per_cm2": [0.0, 4.7, 9.6, 14.7, 19.9, 24.9, 28.1, 29.2, 33.6, 36.8, 36.6, 37.2, 39.3, 46.4, 47.5, 53.5, 59.3, 64.3, 69.1, 73.7], "energy_meV_per_formula_unit": [0.0, 3.0, 9.4, 16.9, 23.7, 28.5, 29.5, 29.6, 23.6, 15.0, 17.9, 24.5, 27.5, 30.0, 30.0, 28.6, 24.4, 18.5, 12.2, 9.4], "largest_force_left_eV_per_A": 0.08}}, "top": {"r²SCAN+rVV10": {"a_b_c_A": [5.253, 5.077, 5.071], "volume_per_cation_site_A3": 33.81, "by_element": {"Y": {"coordination": 6.6, "bond_A": 2.257, "bader_charge_e": 2.25}, "Hf": {"coordination": 6.3, "bond_A": 2.123, "bader_charge_e": 2.73}, "Zr": {"coordination": 6.3, "bond_A": 2.133, "bader_charge_e": 2.69}, "V": {"coordination": 4.4, "bond_A": 1.803, "bader_charge_e": 2.36}, "O": {"coordination": 2.9, "bond_A": 2.081, "bader_charge_e": -1.32}}, "mean_anion_shifts_from_fluorite_A": {"tetragonal_along_a": 0.322, "polar_along_c": -0.055, "antipolar_along_c": -0.092}}, "gap_eV": {"r²SCAN+rVV10": 2.46, "HSE06": 3.62}}}, "with the layers changing roles": {"motion": "The spacer layers turn polar as the polar ones turn into spacers. Halfway is the Pbcn structure, or the tetragonal one where the antipolar shift vanishes.", "barrier_meV_per_formula_unit": {"r²SCAN+rVV10": 29.4, "r²SCAN": 28.1, "PBEsol": 30.8, "HSE06": 29.5}, "polarisation_uC_per_cm2": {"r²SCAN+rVV10": 38.5, "r²SCAN": 34.8, "PBEsol": 40.5, "LDA": 47.3}, "steepest_slope_as_a_field_there_and_back_MV_per_cm": {"r²SCAN+rVV10": [5.2, 6.4], "r²SCAN": [5.8, 5.7], "PBEsol": [5.4, 6.6]}, "reversed_state's_energy_meV_per_formula_unit": {"r²SCAN+rVV10": 11.9, "r²SCAN": 13.8, "PBEsol": 11.0, "LDA": 11.2}, "no_field": "In LDA the band takes another way, or is too irregular for one.", "antipolar_shift_near_halfway_A": {"r²SCAN+rVV10": 0.1, "r²SCAN": 0.1, "PBEsol": 0.1, "LDA": 0.05}, "r²SCAN+rVV10": {"anions'_mean_travel_against_the_cations_A": 0.416, "effective_charge_of_an_anion_over_that_travel_e": -1.97, "images": {"charge_switched_uC_per_cm2": [0.0, 3.2, 7.5, 12.3, 17.7, 24.4, 32.3, 40.4, 47.3, 54.9, 59.0, 64.3, 69.0, 73.1, 76.9], "energy_meV_per_formula_unit": [0.0, 1.7, 5.6, 10.8, 15.3, 17.9, 20.3, 22.8, 26.7, 29.2, 28.8, 25.3, 19.6, 14.2, 11.9], "largest_force_left_eV_per_A": 0.05}}, "top": {"r²SCAN+rVV10": {"a_b_c_A": [5.295, 5.07, 5.078], "volume_per_cation_site_A3": 34.08, "by_element": {"Y": {"coordination": 6.5, "bond_A": 2.255, "bader_charge_e": 2.25}, "Hf": {"coordination": 6.2, "bond_A": 2.118, "bader_charge_e": 2.73}, "Zr": {"coordination": 5.9, "bond_A": 2.116, "bader_charge_e": 2.69}, "V": {"coordination": 4.4, "bond_A": 1.811, "bader_charge_e": 2.36}, "O": {"coordination": 2.9, "bond_A": 2.073, "bader_charge_e": -1.32}}, "mean_anion_shifts_from_fluorite_A": {"tetragonal_along_a": 0.358, "polar_along_c": -0.107, "antipolar_along_c": 0.144}}, "gap_eV": {"r²SCAN+rVV10": 2.37, "HSE06": 3.52}}}, "across the cation planes": {"motion": "The threefold oxygens go on through a plane of cations, by the Pbcm structure. That moves charge the opposite way to the other two routes.", "barrier_meV_per_formula_unit": {"r²SCAN+rVV10": 107.7, "r²SCAN": 127.6, "PBEsol": 107.5, "LDA": 95.4, "HSE06": 150.2}, "polarisation_uC_per_cm2": {"r²SCAN+rVV10": 82.0, "r²SCAN": 84.2, "PBEsol": 81.5, "LDA": 77.1}, "steepest_slope_as_a_field_there_and_back_MV_per_cm": {"r²SCAN+rVV10": [13.5, 8.7], "r²SCAN": [15.1, 10.5], "PBEsol": [13.4, 8.2], "LDA": [11.3, 9.3]}, "reversed_state's_energy_meV_per_formula_unit": {"r²SCAN+rVV10": 13.0, "r²SCAN": 13.9, "PBEsol": 12.2, "LDA": 12.6}, "r²SCAN+rVV10": {"anions'_mean_travel_against_the_cations_A": 0.865, "effective_charge_of_an_anion_over_that_travel_e": -2.02, "images": {"charge_switched_uC_per_cm2": [0.0, 6.8, 15.8, 26.8, 39.2, 52.2, 67.4, 82.5, 103.0, 120.1, 132.6, 143.5, 155.9, 164.0], "energy_meV_per_formula_unit": [0.0, 5.8, 19.8, 42.3, 70.6, 87.8, 101.8, 107.4, 95.8, 74.2, 56.0, 39.5, 24.6, 13.0], "largest_force_left_eV_per_A": 0.06}}, "top": {"r²SCAN+rVV10": {"a_b_c_A": [5.252, 4.971, 5.021], "volume_per_cation_site_A3": 32.77, "by_element": {"Y": {"coordination": 6.6, "bond_A": 2.275, "bader_charge_e": 2.24}, "Hf": {"coordination": 6.3, "bond_A": 2.122, "bader_charge_e": 2.71}, "Zr": {"coordination": 6.3, "bond_A": 2.131, "bader_charge_e": 2.67}, "V": {"coordination": 5.2, "bond_A": 1.864, "bader_charge_e": 2.34}, "O": {"coordination": 3.0, "bond_A": 2.083, "bader_charge_e": -1.31}}, "mean_anion_shifts_from_fluorite_A": {"tetragonal_along_a": 0.365, "polar_along_c": 0.612, "antipolar_along_c": 0.613}}, "gap_eV": {"r²SCAN+rVV10": 2.04, "HSE06": 3.19}}}}, "easiest_uniform_route": {"r²SCAN+rVV10": "with the layers changing roles or by the tetragonal structure (within 2 meV)", "r²SCAN": "with the layers changing roles", "PBEsol": "by the tetragonal structure or with the layers changing roles (within 2 meV)", "HSE06": "with the layers changing roles"}, "lowest_free_path_found": {"search": "PET-MAD relaxed 14 paths, towards 3 reversed states. The one that was kept, by its r²SCAN+rVV10 top, began as the route by the tetragonal structure, taken as a moving front. It has 5 high summits in PET-MAD, of which r²SCAN+rVV10 refined 1.", "barrier_meV_per_formula_unit": {"r²SCAN+rVV10": 15.2, "r²SCAN": 15.3, "PBEsol": 15.1, "LDA": 15.2, "HSE06": 14.7}, "PET-MAD": {"deepest_well_on_the_way_under_both_polar_states_meV_per_formula_unit": 32}, "r²SCAN+rVV10": {"barrier_eV_per_cell": 0.49, "barrier_over_the_lowest_uniform_one": 0.52, "rows_of_oxygen_at_the_top": {"under a fifth of the way": 0, "on their way": 4, "over four fifths of the way": 4}}, "top": {"r²SCAN+rVV10": {"a_b_c_A": [5.302, 5.063, 5.085], "volume_per_cation_site_A3": 34.13, "by_element": {"Y": {"coordination": 6.5, "bond_A": 2.256, "bader_charge_e": 2.25}, "Hf": {"coordination": 6.1, "bond_A": 2.107, "bader_charge_e": 2.73}, "Zr": {"coordination": 6.1, "bond_A": 2.125, "bader_charge_e": 2.69}, "V": {"coordination": 4.5, "bond_A": 1.816, "bader_charge_e": 2.36}, "O": {"coordination": 2.9, "bond_A": 2.075, "bader_charge_e": -1.32}}, "mean_anion_shifts_from_fluorite_A": {"tetragonal_along_a": 0.378, "polar_along_c": -0.132, "antipolar_along_c": -0.171}}, "gap_eV": {"r²SCAN+rVV10": 2.36, "HSE06": 3.54}}}, "changes": {"from": "Hf0.5Zr0.5O2, stress-free", "the barrier to uniform reversal by the tetragonal structure, in meV per formula unit": {"r²SCAN+rVV10": -32.0, "r²SCAN": -22.9, "PBEsol": -30.1, "LDA": -31.8, "HSE06": -21.8, "methods_agree_on_the_sign": "yes"}, "the barrier to uniform reversal with the layers changing roles, in meV per formula unit": "Not compared, as the two cases' bands pass by different structures halfway.", "the barrier to uniform reversal across the cation planes, in meV per formula unit": {"r²SCAN+rVV10": -40.5, "r²SCAN": -34.2, "PBEsol": -44.9, "LDA": -52.9, "HSE06": -31.3, "methods_agree_on_the_sign": "yes"}, "the barrier on the lowest free path found, in meV per formula unit": {"r²SCAN+rVV10": -41.6, "r²SCAN": -46.1, "PBEsol": -41.2, "LDA": -40.7, "methods_agree_on_the_sign": "yes", "note": "The two paths lead to different reversed states, by different routes, which the methods can rank differently."}, "the polarisation that reverses by the tetragonal structure, in μC/cm²": {"r²SCAN+rVV10": -17.0, "r²SCAN": -18.3, "PBEsol": -16.7, "LDA": -11.6, "methods_agree_on_the_sign": "yes"}, "the polarisation that reverses across the cation planes, in μC/cm²": {"r²SCAN+rVV10": 14.7, "r²SCAN": 15.7, "PBEsol": 14.5, "LDA": 10.4, "methods_agree_on_the_sign": "yes"}}, "r²SCAN+rVV10_structure_at_the_top_with_the_layers_changing_roles": {"cell_A": [[10.59, 0.0, 0.0], [0.0, 10.139, 0.0], [0.0, 0.0, 10.156]], "fractional_positions": {"Y": "0.0032 0.0121 0.0198; 0.4993 0.2454 0.2664; 0.5087 0.4890 0.5186", "Hf": "0.0068 0.9930 0.5195; 0.9917 0.2614 0.7790; 0.0189 0.4823 0.5231; 0.0033 0.7528 0.2610; 0.2735 0.2521 0.5234; 0.2554 0.7534 0.5248; 0.4917 0.2665 0.7755; 0.5107 0.5166 0.0121; 0.4991 0.7554 0.2568; 0.7550 0.0060 0.7727; 0.7454 0.2652 0.0212; 0.7684 0.2461 0.5237; 0.7625 0.7707 0.0188", "Zr": "0.9995 0.2464 0.2750; 0.9982 0.5054 0.0239; 0.9890 0.7530 0.7690; 0.2397 0.9933 0.2716; 0.2432 0.0029 0.7666; 0.2528 0.2486 0.0124; 0.2412 0.4986 0.7770; 0.2575 0.7610 0.0230; 0.5137 0.0074 0.0149; 0.5015 0.9944 0.5206; 0.7378 0.9921 0.2785; 0.7508 0.4989 0.7578; 0.7671 0.7457 0.5178", "V": "0.2209 0.4952 0.2652; 0.4759 0.7584 0.7609; 0.7150 0.5024 0.2638", "O": "0.1583 0.1301 0.1375; 0.0882 0.0992 0.3700; 0.1688 0.0948 0.6072; 0.1079 0.1339 0.8714; 0.0819 0.3874 0.1555; 0.1620 0.3699 0.3876; 0.1155 0.3513 0.6432; 0.1390 0.3798 0.9003; 0.1645 0.6174 0.1394; 0.0615 0.5972 0.3656; 0.1695 0.5995 0.6173; 0.0830 0.6187 0.8774; 0.1148 0.8695 0.1486; 0.1485 0.8581 0.3957; 0.1019 0.8571 0.6412; 0.1541 0.8777 0.8944; 0.4046 0.1508 0.1047; 0.3461 0.1021 0.3934; 0.4225 0.1425 0.6298; 0.3475 0.1421 0.8672; 0.3205 0.4060 0.1624; 0.4033 0.3473 0.4143; 0.3594 0.3849 0.6578; 0.3930 0.3910 0.9065; 0.4144 0.6563 0.1088; 0.3057 0.6005 0.3657; 0.4154 0.6556 0.6329; 0.3267 0.6486 0.8684; 0.3613 0.8962 0.1403; 0.3994 0.8458 0.4008; 0.3474 0.8864 0.6415; 0.4119 0.8803 0.8826; 0.6600 0.1212 0.1307; 0.5955 0.0964 0.3794; 0.6717 0.0879 0.6135; 0.6028 0.1449 0.8828; 0.5911 0.3852 0.1337; 0.6749 0.3734 0.3817; 0.6231 0.3457 0.6453; 0.6421 0.4032 0.8928; 0.6643 0.6241 0.1151; 0.5661 0.5907 0.3371; 0.6731 0.6025 0.6095; 0.5673 0.6550 0.8581; 0.6072 0.8759 0.1456; 0.6470 0.8498 0.3976; 0.5848 0.8505 0.6669; 0.6622 0.9045 0.9102; 0.9011 0.1823 0.1196; 0.8471 0.1173 0.3839; 0.9187 0.1353 0.6324; 0.8449 0.1483 0.8761; 0.8225 0.4240 0.1545; 0.9164 0.3528 0.4166; 0.8674 0.3802 0.6507; 0.8904 0.3888 0.9026; 0.9217 0.6684 0.1026; 0.8084 0.6121 0.3478; 0.9192 0.6328 0.6138; 0.8240 0.6490 0.8644; 0.8552 0.8997 0.1438; 0.9014 0.8597 0.3938; 0.8495 0.8815 0.6382; 0.8983 0.8864 0.8819"}}, "notes_on_the_results": {"doubts": ["The cell that is listed as the polar phase is strongly distorted, and lies 28% of the way to the tetragonal phase. The other energies count from it.", "In LDA the band with the layers changing roles settled on another way than in r²SCAN+rVV10, so its top (32.4 meV per formula unit) isn't counted as this route's barrier.", "In PET-MAD the free path passes through a structure 32 meV per formula unit below both polar states. The barrier that is given counts from the start, and the climb out of that structure is larger."]}, "run_times": ["tighter r²SCAN+rVV10 relaxations of the phases in our DFT code, 10 runs (96 atoms): 62 to 98 s each on 8 vCPUs (AMD EPYC 9755).", "one route's r²SCAN+rVV10 relaxations and elastic bands in our DFT code, with starts and steps from PET-MAD, 4 runs (96 atoms): 1,097 to 1,711 s each on 8 vCPUs (AMD EPYC 9755, Intel Xeon 6975P-C).", "a search for paths with PET-MAD, and its r²SCAN+rVV10 saddles in our DFT code, 2 runs (96 atoms): 1,137 to 1,342 s each on 16 vCPUs (Intel Xeon 6975P-C).", "r²SCAN+rVV10 single points in our DFT code, with a search for lower electronic states and Bader charges (96 atoms): 2,692 s on 8 vCPUs (AMD EPYC 9755).", "the phases, bands and saddle relaxed again in r²SCAN, in our DFT code, with steps from PET-MAD (96 atoms): 2,967 s on 8 vCPUs (AMD EPYC 9755).", "tighter r²SCAN relaxations of the phases in our DFT code (96 atoms): 273 s on 8 vCPUs (AMD EPYC 9755).", "r²SCAN single points in our DFT code, with a search for lower electronic states (96 atoms): 788 s on 8 vCPUs (AMD EPYC 9755).", "the phases, bands and saddle relaxed again in PBEsol, in our DFT code, with steps from PET-MAD (96 atoms): 2,525 s on 8 vCPUs (AMD EPYC 9755).", "tighter PBEsol relaxations of the phases in our DFT code (96 atoms): 202 s on 8 vCPUs (AMD EPYC 9755).", "PBEsol single points in our DFT code, with a search for lower electronic states (96 atoms): 232 s on 8 vCPUs (AMD EPYC 9755).", "the phases, bands and saddle relaxed again in LDA, in our DFT code, with steps from PET-MAD (96 atoms): 3,688 s on 8 vCPUs (AMD EPYC 9755).", "tighter LDA relaxations of the phases in our DFT code (96 atoms): 196 s on 8 vCPUs (AMD EPYC 9755).", "LDA single points in our DFT code, with a search for lower electronic states (96 atoms): 195 s on 8 vCPUs (AMD EPYC 9755).", "HSE06 single points in our DFT code, with a search for lower electronic states, 2 runs (96 atoms): 52 to 70 s each on one H100.", "r²SCAN+rVV10 single points in our DFT code, with a search for lower electronic states and Berry phases (96 atoms): 3,130 s on 8 vCPUs (AMD EPYC 9755).", "r²SCAN single points in our DFT code, with a search for lower electronic states and Berry phases (96 atoms): 3,412 s on 8 vCPUs (AMD EPYC 9755).", "PBEsol single points in our DFT code, with a search for lower electronic states and Berry phases (96 atoms): 718 s on 8 vCPUs (AMD EPYC 9755).", "LDA single points in our DFT code, with a search for lower electronic states and Berry phases (96 atoms): 749 s on 8 vCPUs (AMD EPYC 9755)."]}